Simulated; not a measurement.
{"series": "Wet etching by HF, with 3 further water molecules: Si(GeH₃)–GeH₃, with OH or F on the centre", "what_changes": "the number of F groups on the centre", "about": "These values are gathered from the members' own records, and the series may have further members that aren't given here. A pair of members is compared in the methods that have both. The methods disagree on it if two put it in opposite orders, each by more than any stated margin, and it's otherwise too close to tell if one is within that margin. Signs are counted likewise. A percentage is null where the mean size is within the margin. Agreement between methods doesn't show that they're right.", "quantities": [{"quantity": "the free-energy barrier at 25 °C, in kJ/mol, as the largest rise from the separate reactants, their complex or an intermediate", "methods_and_checks": ["Each cluster is a free molecule, whose name gives the bond that breaks after a dash, or as atoms 1 and 2 of its SMILES, and one step's rate isn't a film's etch rate. The functionals' values are def2-TZVPD single points by PySCF 2.15.1, in SMD water unless another continuum is named, on B3LYP-D4's structures, which a learned potential proposed, and with B3LYP-D4's vibrations. Any CCSD(T) is Psi4 1.11's DLPNO, with MP2's correction to the basis limit and ωB97M-V's solvation. The separate reactants are the cluster alone, and the etchant with its waters, each at 1 mol/L but for water, which is pure. Every method's barrier is along the path whose top is the lowest found by ωB97M-V, though it may start from a minimum beside that path, and every method's highest free energy is on that same path, which needn't be the lowest by the other methods. These calculations missed their check against measurements. ωB97M-V's barriers are 13 kJ/mol (17%) off on average for molecules in water, and order 49 of 53 clearly different pairs rightly, but its differences are about as far off as the measured ones are large. Against films' etch rates it's 27 kJ/mol (30%) off for Si, Ge and their compounds, and 44 (54%) too low for metals' oxides. It orders only 24 of 35 clear pairs of films rightly, and wrongly makes nitride faster than silica in dilute HF, and Ge slower than Si in H₂O₂."], "members": [{"member": "Si(GeH₃)(OH)₂–GeH₃", "note": "Associative. Its record lists a doubt.", "ωB97M-V": 53.7, "PBE0-D3(BJ)": 55.0, "r²SCAN-D4": 46.5, "LC-ωPBE-D3(BJ)": 71.9, "CCSD(T)": 69.4, "ωB97M-V in C-PCM": 61.8}, {"member": "Si(GeH₃)(OH)F–GeH₃", "note": "Associative.", "ωB97M-V": 57.1, "PBE0-D3(BJ)": 64.3, "r²SCAN-D4": 56.3, "LC-ωPBE-D3(BJ)": 79.7}, {"member": "Si(GeH₃)F₂–GeH₃", "note": "Associative.", "ωB97M-V": 62.0, "PBE0-D3(BJ)": 66.1, "r²SCAN-D4": 56.3, "LC-ωPBE-D3(BJ)": 80.9, "ωB97M-V in C-PCM": 76.2}]}, {"quantity": "the path's highest free energy above the separate reactants at 25 °C, in kJ/mol", "methods_and_checks": ["Each cluster is a free molecule, whose name gives the bond that breaks after a dash, or as atoms 1 and 2 of its SMILES, and one step's rate isn't a film's etch rate. The functionals' values are def2-TZVPD single points by PySCF 2.15.1, in SMD water unless another continuum is named, on B3LYP-D4's structures, which a learned potential proposed, and with B3LYP-D4's vibrations. Any CCSD(T) is Psi4 1.11's DLPNO, with MP2's correction to the basis limit and ωB97M-V's solvation. The separate reactants are the cluster alone, and the etchant with its waters, each at 1 mol/L but for water, which is pure. Every method's barrier is along the path whose top is the lowest found by ωB97M-V, though it may start from a minimum beside that path, and every method's highest free energy is on that same path, which needn't be the lowest by the other methods. These calculations missed their check against measurements. ωB97M-V's barriers are 13 kJ/mol (17%) off on average for molecules in water, and order 49 of 53 clearly different pairs rightly, but its differences are about as far off as the measured ones are large. Against films' etch rates it's 27 kJ/mol (30%) off for Si, Ge and their compounds, and 44 (54%) too low for metals' oxides. It orders only 24 of 35 clear pairs of films rightly, and wrongly makes nitride faster than silica in dilute HF, and Ge slower than Si in H₂O₂."], "members": [{"member": "Si(GeH₃)(OH)₂–GeH₃", "ωB97M-V": 53.7, "PBE0-D3(BJ)": 55.0, "r²SCAN-D4": 46.5, "LC-ωPBE-D3(BJ)": 71.9, "CCSD(T)": 69.4, "ωB97M-V in C-PCM": 61.8}, {"member": "Si(GeH₃)(OH)F–GeH₃", "ωB97M-V": 57.1, "PBE0-D3(BJ)": 64.3, "r²SCAN-D4": 56.3, "LC-ωPBE-D3(BJ)": 79.7}, {"member": "Si(GeH₃)F₂–GeH₃", "ωB97M-V": 62.0, "PBE0-D3(BJ)": 66.1, "r²SCAN-D4": 56.3, "LC-ωPBE-D3(BJ)": 80.9, "ωB97M-V in C-PCM": 76.2}]}, {"quantity": "the free energy of the whole reaction with the neutral reagent, between separate molecules with no explicit water at 25 °C, in kJ/mol", "methods_and_checks": ["Each cluster is a free molecule, whose name gives the bond that breaks after a dash, or as atoms 1 and 2 of its SMILES, and one step's rate isn't a film's etch rate. The functionals' values are def2-TZVPD single points by PySCF 2.15.1, in SMD water unless another continuum is named, on B3LYP-D4's structures, which a learned potential proposed, and with B3LYP-D4's vibrations. Any CCSD(T) is Psi4 1.11's DLPNO, with MP2's correction to the basis limit and ωB97M-V's solvation. The separate reactants are the cluster alone, and the etchant with its waters, each at 1 mol/L but for water, which is pure.", "Against eight measured equilibria, ωB97M-V's net reactions are 28 kJ/mol (109%) too favourable for the four in which HF replaces a borate's OH, and 6 (47%) off on average for the rest.", "Against the NBS tables (Wagman et al., J. Phys. Chem. Ref. Data 11, Suppl. 2, 1982), ωB97M-V in SMD hydrates a lone HF 14 kJ/mol (43%) too weakly, and a water 4 kJ/mol (16%) too strongly, which by itself makes the side with HF too high."], "members": [{"member": "Si(GeH₃)(OH)₂–GeH₃", "ωB97M-V": -146.1, "PBE0-D3(BJ)": -128.3, "r²SCAN-D4": -145.7, "LC-ωPBE-D3(BJ)": -135.7, "CCSD(T)": -141.7, "ωB97M-V in C-PCM": -146.4}, {"member": "Si(GeH₃)(OH)F–GeH₃", "ωB97M-V": -142.8, "PBE0-D3(BJ)": -124.4, "r²SCAN-D4": -140.6, "LC-ωPBE-D3(BJ)": -132.5, "CCSD(T)": -139.1, "ωB97M-V in C-PCM": -143.5}, {"member": "Si(GeH₃)F₂–GeH₃", "ωB97M-V": -140.5, "PBE0-D3(BJ)": -122.6, "r²SCAN-D4": -139.1, "LC-ωPBE-D3(BJ)": -129.9, "CCSD(T)": -137.9, "ωB97M-V in C-PCM": -141.5}], "agreement": {"margin": 4.0, "all methods": {"on_each_member's_sign": {"agree": 3, "disagree": 0}, "on_each_pair's_order": {"agree": 0, "disagree": 0, "too_close_to_tell": 3}}, "PBE0-D3(BJ) against ωB97M-V": {"on_each_member's_sign": {"agree": 3, "disagree": 0}, "on_each_pair's_order": {"agree": 1, "disagree": 0, "too_close_to_tell": 2}, "mean_difference": 18.0, "mean_absolute_difference_as_percent_of_the_mean_size": 12.6, "mean_absolute_difference_in_changes_between_members_as_percent_of_their_mean_size": null}, "r²SCAN-D4 against ωB97M-V": {"on_each_member's_sign": {"agree": 3, "disagree": 0}, "on_each_pair's_order": {"agree": 1, "disagree": 0, "too_close_to_tell": 2}, "mean_difference": 1.33, "mean_absolute_difference_as_percent_of_the_mean_size": 0.9, "mean_absolute_difference_in_changes_between_members_as_percent_of_their_mean_size": null}, "LC-ωPBE-D3(BJ) against ωB97M-V": {"on_each_member's_sign": {"agree": 3, "disagree": 0}, "on_each_pair's_order": {"agree": 1, "disagree": 0, "too_close_to_tell": 2}, "mean_difference": 10.4, "mean_absolute_difference_as_percent_of_the_mean_size": 7.3, "mean_absolute_difference_in_changes_between_members_as_percent_of_their_mean_size": null}, "CCSD(T) against ωB97M-V": {"on_each_member's_sign": {"agree": 3, "disagree": 0}, "on_each_pair's_order": {"agree": 0, "disagree": 0, "too_close_to_tell": 3}, "mean_difference": 3.57, "mean_absolute_difference_as_percent_of_the_mean_size": 2.5, "mean_absolute_difference_in_changes_between_members_as_percent_of_their_mean_size": null}, "ωB97M-V in C-PCM against ωB97M-V": {"on_each_member's_sign": {"agree": 3, "disagree": 0}, "on_each_pair's_order": {"agree": 1, "disagree": 0, "too_close_to_tell": 2}, "mean_difference": -0.667, "mean_absolute_difference_as_percent_of_the_mean_size": 0.5, "mean_absolute_difference_in_changes_between_members_as_percent_of_their_mean_size": null}}}]}